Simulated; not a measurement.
{"material": "amorphous SiO₂/largely crystalline HfO₂ with an oxide layer of 75% Ta and 25% Sn", "family": "dipole layers between amorphous silica and largely crystalline hafnia", "design": {"dopant": "Ta", "codopant": "Sn", "share": 25}, "added_cations_1e14_per_cm2": {"Sn": 1.81, "Ta": 5.44}, "method": "Learned potentials made this structure. NEP89 quenched the two films, and PET-MAD relaxed them, and then, with every mass set to 25 u, melted the middle of the stack at 5000 K, held it at 3200 K for 4.5 ps, cooled it to 1400 K in 9 ps and then to 100 K, and relaxed it. r²SCAN at 500 eV (PAW, Γ point, dipole correction) then relaxed it for up to 12 steps, towards 0.12 eV/Å. Atoms tagged 0 stayed where the potentials put them, and those tagged 2 moved as one body. The undoped stacks' and crystalline oxides' values were calculated beforehand in the DFT code, with the same PAW files. A threshold shift is the vacuum step of a blank, which is the same stack with a layer of HfO₂, less this stack's.", "check_against_measurements": "This method missed its check: for six elements, differences between mean shifts were 0.32 V off, where 0.25 was allowed and predicting no change gives 0.44. That supports a large change's direction, and not its size. The other quantities are unchecked. No measured shift was compared for Sn.", "limits": "There is no silicon channel, gate metal or fixed charge, and the layer was put at the interface by hand. The potentials have no explicit long-range electrostatics. PET-MAD's energies favour large dipoles more than r²SCAN's do, so it probably exaggerates differences between layers. The slab's free faces can set its gap. The melt's height is fixed by an assumed volume for each oxide, which the added thickness mostly repeats.", "note": "This is one small glass. Its step scatters from glass to glass by 0.6 to 1.2 V, depending on the layer, so only the mean of many is a prediction. A state's shares are as the DFT code divides it among the atoms, and another division would give other shares.", "zero_of_the_shifts": "The blank only adds HfO₂ to HfO₂, which should shift nothing, yet its vacuum step lies 0.26 ± 0.05 V from that of the stack with no layer, for an unknown cause. So the zero of these shifts is unsure by about that much, and those from the blank were mostly more negative than the measured ones. This layer's mean shift is negative from the blank and positive from the stack with no layer, so the calculation doesn't show which way it moves a threshold.", "threshold_shift_of_all_cells_V": {"mean": -0.155, "standard_error": 0.073, "cells": 118, "mean_from_the_stack_with_no_layer": 0.145}, "r2SCAN": {"vacuum_step_hafnia_less_silica_eV": -1.642, "slab_gap_eV": 3.825, "highest_filled_state_shares": {"Si": 0.02, "O": 0.96, "Hf": 0.01, "Sn": 0.0, "Ta": 0.01}, "lowest_empty_state_shares": {"Si": 0.03, "O": 0.41, "Hf": 0.04, "Sn": 0.1, "Ta": 0.42}, "threshold_shift_V": -0.224, "largest_force_left_eV_per_angstrom": 0.115, "dopants": {"Sn": {"effective_coordination_number": 3.98, "oxygen_bond_angstrom": 1.946, "share_of_its_oxygens_on_Si": 1.0, "share_of_its_oxygens_on_Hf": 0.0}, "Ta": {"effective_coordination_number": 5.24, "oxygen_bond_angstrom": 1.961, "share_of_its_oxygens_on_Si": 0.36, "share_of_its_oxygens_on_Hf": 0.44}}, "Si_O_Si_bridges": 39, "oxygens_on_one_Si": 18, "O_O_bonds": 0}, "structure_from_the_learned_potentials": {"cell_angstrom": [10.5, 10.5, 30.0], "elements": "Si O O O O Si O Si O O O O O O O O Si O O O O Si Si O Si Si Si Si O O O O O O O O O Si O O O Si Si O O O Si O Si Si Si Si O O Si O O O O O O O Si Si O O Si Si O Si O O O O O O O Hf O O O O O O Hf Hf Hf Hf Hf Hf Hf O O Hf Hf Hf Hf Hf Hf Hf Hf Hf Hf O O O O O Hf O O O Hf O O Hf O O O O O O O O O O O O O Hf O O Hf O O O O O Hf O O O O O O O O Sn O Sn O O O O O O O Ta O O O Ta O Ta Ta O O Ta O Ta O", "tags": "000001100110010111111111100010001000000110111110011101001001010011111110221112121112121112222121111112212212211121221112221222122211222211122112111111111111111111111111111", "positions_angstrom": [[9.438, 1.567, 7.517], [3.667, 6.087, 7.677], [10.252, 8.343, 5.897], [7.912, 2.169, 7.67], [0.241, 3.894, 8.798], [0.857, 4.657, 14.614], [5.593, 6.469, 14.772], [0.986, 3.529, 7.425], [6.335, 0.138, 7.432], [8.637, 6.334, 13.273], [5.332, 7.88, 11.663], [3.45, 8.221, 9.2], [4.907, 9.695, 5.54], [0.891, 1.714, 11.454], [9.073, 8.654, 8.396], [0.652, 3.574, 13.413], [9.074, 3.732, 16.34], [7.287, 10.261, 10.658], [0.805, 5.442, 10.939], [3.557, 5.908, 11.296], [9.966, 4.807, 15.473], [8.544, 7.167, 14.636], [8.592, 9.568, 11.282], [6.047, 5.276, 11.763], [10.151, 4.95, 9.905], [6.342, 1.71, 7.787], [2.511, 9.424, 8.61], [1.383, 8.343, 6.1], [7.075, 8.662, 18.952], [2.467, 2.821, 7.547], [5.47, 8.047, 7.48], [5.261, 2.635, 6.971], [6.542, 1.966, 11.778], [9.355, 0.16, 6.737], [1.267, 4.969, 6.751], [10.402, 2.577, 6.661], [9.43, 6.233, 9.137], [3.481, 10.419, 5.952], [10.253, 1.352, 8.911], [1.863, 10.448, 9.679], [1.394, 6.146, 14.18], [2.72, 5.62, 6.43], [4.386, 9.111, 12.155], [8.962, 4.25, 10.787], [5.84, 1.636, 9.353], [5.437, 6.449, 9.533], [0.224, 2.059, 12.925], [7.583, 8.795, 6.151], [6.082, 9.27, 6.616], [6.054, 0.82, 10.74], [5.101, 6.371, 11.126], [9.651, 7.744, 9.598], [2.229, 6.995, 5.666], [5.333, 7.378, 17.059], [9.071, 9.065, 6.808], [2.196, 9.582, 5.381], [9.124, 1.888, 12.659], [1.453, 8.596, 7.706], [3.56, 4.339, 5.764], [8.63, 8.013, 10.845], [3.37, 10.364, 7.592], [0.684, 7.999, 10.081], [4.518, 7.212, 8.489], [3.714, 2.834, 6.45], [9.949, 10.19, 10.737], [7.435, 3.546, 13.599], [7.939, 9.944, 14.194], [7.548, 2.041, 13.048], [3.646, 8.524, 19.001], [0.525, 0.727, 10.194], [4.756, 10.454, 11.26], [3.457, 1.497, 5.521], [0.223, 9.784, 22.592], [3.728, 2.01, 22.8], [8.826, 10.211, 15.519], [3.855, 3.395, 18.79], [3.831, 0.824, 18.842], [7.226, 0.538, 24.181], [6.571, 5.727, 18.4], [7.222, 9.784, 22.594], [9.501, 2.309, 15.695], [5.325, 3.338, 20.958], [2.05, 3.312, 20.915], [5.474, 6.945, 24.612], [7.096, 4.747, 20.417], [3.726, 0.536, 24.179], [8.775, 2.118, 19.056], [7.123, 9.982, 20.546], [1.9, 7.39, 19.417], [1.974, 8.375, 23.076], [8.975, 3.128, 23.096], [8.973, 4.502, 24.566], [1.976, 1.688, 24.616], [9.15, 7.616, 19.252], [5.475, 8.375, 23.076], [0.134, 10.346, 20.571], [2.13, 2.01, 19.005], [5.406, 2.035, 19.342], [5.354, 7.344, 19.134], [3.678, 4.709, 20.509], [3.722, 9.941, 20.463], [7.224, 5.794, 24.191], [3.724, 5.795, 24.19], [3.535, 6.022, 18.804], [8.974, 6.944, 24.612], [5.473, 9.749, 24.543], [9.318, 0.605, 17.686], [1.972, 4.502, 24.565], [5.476, 3.127, 23.097], [8.744, 0.735, 20.642], [7.002, 0.698, 18.667], [1.765, 6.626, 17.062], [0.224, 5.794, 24.189], [1.528, 4.055, 18.53], [3.723, 4.535, 22.611], [0.226, 0.538, 24.18], [7.444, 3.995, 16.299], [1.986, 4.196, 15.733], [0.376, 8.876, 19.183], [0.224, 4.536, 22.61], [5.474, 4.503, 24.565], [7.225, 4.536, 22.61], [2.102, 8.572, 21.025], [0.225, 2.013, 22.801], [8.978, 9.747, 24.544], [1.973, 6.944, 24.61], [5.459, 8.603, 20.912], [3.725, 7.258, 22.795], [0.224, 7.258, 22.793], [8.975, 8.374, 23.077], [0.127, 6.245, 19.233], [9.023, 3.599, 20.784], [1.977, 3.127, 23.096], [8.976, 1.687, 24.618], [7.224, 7.258, 22.794], [7.227, 2.012, 22.802], [7.036, 3.207, 19.076], [4.548, 4.675, 16.573], [0.389, 4.509, 20.321], [5.478, 1.687, 24.619], [1.976, 9.749, 24.545], [9.448, 3.669, 17.922], [8.961, 8.772, 20.928], [3.72, 9.783, 22.592], [3.246, 8.052, 15.255], [5.471, 0.664, 20.808], [0.671, 1.052, 14.147], [1.972, 7.026, 11.184], [10.013, 7.727, 14.951], [7.855, 4.908, 12.254], [7.367, 8.406, 14.41], [7.073, 0.8, 14.002], [5.355, 5.904, 20.636], [2.041, 0.581, 20.572], [8.884, 8.36, 17.393], [1.021, 9.474, 16.038], [1.981, 5.863, 20.804], [2.825, 4.837, 17.309], [1.429, 1.482, 17.155], [8.785, 9.698, 12.866], [0.209, 1.809, 19.63], [5.175, 8.207, 15.243], [2.811, 8.632, 12.069], [1.396, 7.68, 15.514], [6.32, 5.548, 16.502], [8.294, 6.238, 20.365], [7.9, 6.467, 15.929], [0.161, 0.752, 16.004], [4.868, 9.346, 13.691], [7.796, 9.844, 17.3], [6.231, 9.661, 16.266]]}, "structure_after_r2SCAN": {"cell_angstrom": [10.5, 10.5, 30.0], "elements": "Si O O O O Si O Si O O O O O O O O Si O O O O Si Si O Si Si Si Si O O O O O O O O O Si O O O Si Si O O O Si O Si Si Si Si O O Si O O O O O O O Si Si O O Si Si O Si O O O O O O O Hf O O O O O O Hf Hf Hf Hf Hf Hf Hf O O Hf Hf Hf Hf Hf Hf Hf Hf Hf Hf O O O O O Hf O O O Hf O O Hf O O O O O O O O O O O O O Hf O O Hf O O O O O Hf O O O O O O O O Sn O Sn O O O O O O O Ta O O O Ta O Ta Ta O O Ta O Ta O", "tags": "000001100110010111111111100010001000000110111110011101001001010011111110221112121112121112222121111112212212211121221112221222122211222211122112111111111111111111111111111", "positions_angstrom": [[9.438, 1.567, 7.517], [3.667, 6.087, 7.677], [10.252, 8.343, 5.897], [7.912, 2.169, 7.67], [0.241, 3.894, 8.798], [0.583, 4.558, 14.676], [5.28, 6.412, 14.762], [0.986, 3.529, 7.425], [6.335, 0.138, 7.432], [8.482, 6.272, 13.251], [5.274, 7.843, 11.702], [3.45, 8.221, 9.2], [4.907, 9.695, 5.54], [0.811, 1.664, 11.501], [9.073, 8.654, 8.396], [0.42, 3.508, 13.441], [8.751, 3.625, 16.336], [7.242, 10.253, 10.68], [0.754, 5.421, 10.96], [3.521, 5.885, 11.211], [9.671, 4.699, 15.498], [8.298, 7.089, 14.615], [8.543, 9.542, 11.296], [5.989, 5.227, 11.749], [10.121, 4.937, 9.898], [6.342, 1.71, 7.787], [2.511, 9.424, 8.61], [1.383, 8.343, 6.1], [6.72, 8.578, 18.956], [2.467, 2.821, 7.547], [5.47, 8.047, 7.48], [5.261, 2.635, 6.971], [6.422, 1.958, 11.768], [9.355, 0.16, 6.737], [1.267, 4.969, 6.751], [10.402, 2.577, 6.661], [9.43, 6.233, 9.137], [3.481, 10.419, 5.952], [10.253, 1.352, 8.911], [1.835, 10.432, 9.685], [1.139, 6.04, 14.272], [2.72, 5.62, 6.43], [4.301, 9.079, 12.132], [8.925, 4.213, 10.754], [5.817, 1.618, 9.342], [5.45, 6.466, 9.535], [0.07, 1.982, 12.938], [7.583, 8.795, 6.151], [6.082, 9.27, 6.616], [5.992, 0.795, 10.726], [5.071, 6.348, 11.111], [9.626, 7.742, 9.599], [2.229, 6.995, 5.666], [5.019, 7.318, 17.054], [9.071, 9.065, 6.808], [2.196, 9.582, 5.381], [8.985, 1.798, 12.611], [1.453, 8.596, 7.706], [3.56, 4.339, 5.764], [8.593, 7.995, 10.834], [3.37, 10.364, 7.592], [0.658, 7.996, 10.068], [4.518, 7.212, 8.489], [3.714, 2.834, 6.45], [9.896, 10.171, 10.748], [7.359, 3.487, 13.602], [7.751, 9.85, 14.166], [7.422, 1.981, 13.04], [3.281, 8.435, 18.997], [0.487, 0.698, 10.206], [4.704, 10.406, 11.23], [3.457, 1.497, 5.521], [-0.162, 9.686, 22.594], [3.343, 1.912, 22.802], [8.563, 10.103, 15.544], [3.493, 3.311, 18.763], [3.454, 0.739, 18.872], [6.842, 0.439, 24.183], [6.282, 5.68, 18.396], [6.837, 9.685, 22.596], [9.166, 2.195, 15.7], [4.937, 3.232, 20.958], [1.685, 3.216, 20.924], [5.089, 6.846, 24.614], [6.744, 4.659, 20.426], [3.341, 0.438, 24.181], [8.406, 2.023, 19.061], [6.75, 9.888, 20.552], [1.536, 7.292, 19.427], [1.59, 8.277, 23.078], [8.59, 3.03, 23.098], [8.588, 4.404, 24.567], [1.591, 1.589, 24.618], [8.782, 7.502, 19.264], [5.09, 8.276, 23.078], [-0.254, 10.251, 20.578], [1.749, 1.921, 19.042], [5.042, 1.936, 19.346], [4.998, 7.258, 19.126], [3.313, 4.616, 20.522], [3.344, 9.843, 20.463], [6.839, 5.696, 24.193], [3.339, 5.696, 24.192], [3.189, 5.934, 18.83], [8.589, 6.845, 24.613], [5.088, 9.65, 24.545], [9.0, 0.498, 17.719], [1.588, 4.404, 24.567], [5.091, 3.028, 23.099], [8.356, 0.647, 20.659], [6.645, 0.605, 18.659], [1.476, 6.528, 17.078], [-0.161, 5.695, 24.191], [1.175, 3.978, 18.57], [3.338, 4.436, 22.613], [-0.159, 0.439, 24.181], [7.124, 3.919, 16.282], [1.682, 4.048, 15.794], [-0.003, 8.768, 19.204], [-0.161, 4.437, 22.612], [5.089, 4.404, 24.567], [6.84, 4.438, 22.612], [1.737, 8.469, 21.027], [-0.16, 1.914, 22.803], [8.593, 9.649, 24.546], [1.588, 6.845, 24.612], [5.085, 8.502, 20.907], [3.34, 7.16, 22.796], [-0.161, 7.159, 22.795], [8.59, 8.275, 23.078], [-0.231, 6.15, 19.222], [8.651, 3.489, 20.787], [1.592, 3.028, 23.098], [8.591, 1.588, 24.62], [6.839, 7.159, 22.795], [6.842, 1.914, 22.804], [6.664, 3.12, 19.085], [4.248, 4.624, 16.587], [0.017, 4.431, 20.317], [5.093, 1.588, 24.62], [1.591, 9.651, 24.547], [9.094, 3.557, 17.926], [8.579, 8.676, 20.931], [3.335, 9.684, 22.593], [2.957, 8.024, 15.225], [5.102, 0.566, 20.811], [0.456, 0.985, 14.193], [1.936, 6.991, 11.134], [9.752, 7.657, 14.981], [7.79, 4.811, 12.221], [7.141, 8.328, 14.354], [6.919, 0.719, 13.945], [5.002, 5.802, 20.626], [1.657, 0.472, 20.582], [8.521, 8.238, 17.405], [0.73, 9.388, 16.115], [1.614, 5.768, 20.811], [2.527, 4.717, 17.349], [1.086, 1.415, 17.187], [8.688, 9.617, 12.893], [-0.168, 1.718, 19.658], [4.886, 8.153, 15.227], [2.738, 8.598, 12.01], [1.124, 7.599, 15.546], [6.019, 5.484, 16.488], [7.978, 6.118, 20.42], [7.597, 6.381, 15.874], [-0.135, 0.655, 16.016], [4.667, 9.321, 13.692], [7.483, 9.753, 17.304], [5.949, 9.584, 16.233]]}, "run_times": ["melt and quench of 2 cells with the learned potential PET-MAD, 64 runs (171 atoms): 2,475 to 5,397 s each on 4 vCPUs (AMD EPYC, Intel Xeon).", "r²SCAN relaxation, 128 runs (171 atoms): 139 to 2,448 s each on 16 vCPUs (AMD EPYC, Intel Xeon).", "HSE06 single point, 4 runs (171 atoms): 484 to 1,053 s each on 16 vCPUs (AMD EPYC, Intel Xeon)."]}